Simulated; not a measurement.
{"formula": "Rb2CaUSe4", "space_group": "P2/m", "property": "Bader charges", "method": {"name": "r²SCAN+rVV10, with Bader's analysis of the density", "program": "our DFT code", "known_error": "In our tests on over 100 crystals, our DFT code's and VASP's mean charges of an element differed by 0.01 e in the median, and by about 0.3 e at most, in perchlorates, where our DFT code's match a calculation with all the electrons."}, "notes": ["A Bader charge is not an oxidation state: in a salt it's usually smaller, and in an alloy it also counts how the atoms share the space.", "Our own script averages the atoms' charges, and gives any maximum of the density on a bond between two like atoms of a non-metal or metalloid to those atoms.", "The values leave out spin–orbit coupling.", "The remaining notes are on the crystal's structure and ground state.", "A partly filled 5f shell has several states in r²SCAN, and a calculation can end in one that is up to 0.1 eV per atom above the lowest, with another gap and another ranking of the magnetic orders.", "The ground state's moments on uranium are the spins alone, without the orbital moments that spin–orbit coupling brings. The real moments on uranium, and their order, may be quite different, or they may vanish.", "r²SCAN puts the filled 5f levels of uranium too high and the empty ones too low, so the real gap may be much wider than r²SCAN's.", "The ground state's two gaps alone don't show whether spin–orbit coupling has inverted the bands.", "With spin–orbit coupling a gap in r²SCAN+rVV10 is usually too narrow, unless the bands are inverted, so it needn't be nearer the real one than the gap without.", "r²SCAN+rVV10 can choose the wrong magnetic order, or give one to a crystal that really has none."], "caution": "The crystal's structure or ground state is in some doubt; see the notes after the results.", "structure": {"cell": {"a": 7.348, "b": 4.317, "c": 8.228, "beta": 107.41}, "sites": [["Rb", "1a", 0, 0, 0], ["Rb", "1e", 0.5, 0.5, 0], ["Ca", "1f", 0, 0.5, 0.5], ["U", "1g", 0.5, 0, 0.5], ["Se", "2m", 0.2478, 0, 0.6972], ["Se", "2n", 0.2761, 0.5, 0.3017]], "relaxed_in": "r²SCAN+rVV10", "starting_structure": "a calculated one from the Alexandria database"}, "values": {"mean_charges_e": {"Rb": 0.79, "Ca": 1.5, "U": 2.01, "Se": -1.27}, "mean_basin_volumes_Å3": {"Rb": 28.6, "Ca": 14.1, "U": 21.3, "Se": 39.1}}, "ground_state": {"method": "r²SCAN+rVV10", "program": "our DFT code", "energy_above_hull_meV_per_atom": 0, "magnetic_order": "ferromagnetic", "kind_of_order_is_decided_in_this_method": false}, "notes_on_the_results": {"notes": ["The remaining notes are on the crystal's structure and ground state.", "The magnetic order is undecided, since the states that were compared may fill their orbitals differently."]}, "run_times": {"this_property": ["Our DFT code, r²SCAN+rVV10 single point with Bader charges (8 atoms, 168 k-points, spin-polarised): 1.7 min on 16 vCPUs (AMD EPYC)."]}}